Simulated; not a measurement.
{"formula": "Hg3CdS4", "space_group": "Pmn2_1", "property": "point defect", "of": {"defect": "Cd vacancy"}, "method": {"name": "HSE06 supercell at one k-point, with the atoms held where r²SCAN+rVV10 left them after a search in PBEsol, and corrected for its size", "program": "VASP 6.6.1, with our DFT code for the band gap and the permittivities, and pydefect 0.10.1 for the correction"}, "notes": ["Only the nearest neighbours are listed, so longer bonds may be left out."], "caution": "Some of these results are doubtful; see the notes after them.", "values": {"host_band_gap_eV": 0.89, "stable_charges": [4, 2, 0, -2], "transition_levels": [{"charges": "+4/+2", "above_valence_band_eV": 0.53, "below_conduction_band_eV": 0.36}, {"charges": "+2/0", "above_valence_band_eV": 0.56, "below_conduction_band_eV": 0.33}, {"charges": "0/-2", "above_valence_band_eV": 0.79, "below_conduction_band_eV": 0.1}]}, "structure": {"cell": {"a": 8.323, "b": 7.209, "c": 6.791}, "sites": [["Hg", "2a", 0, 0.1672, 0], ["Hg", "4b", 0.2497, 0.3333, 0.4999], ["Cd", "2a", 0, 0.8327, 0.4997], ["S", "2a", 0, 0.1641, 0.6231], ["S", "2a", 0, 0.8332, 0.1262], ["S", "4b", 0.2486, 0.6673, 0.6229]], "relaxed_in": "r²SCAN+rVV10", "starting_structure": "a calculated one from the Alexandria database"}, "ground_state": {"method": "r²SCAN+rVV10", "program": "our DFT code", "energy_above_hull_meV_per_atom": 36, "magnetic_order": "none"}, "notes_on_the_results": {"notes": ["Charges from +4 to −2 were calculated, in a supercell of 48 atoms whose images lie 9.9 Å apart. There, at one mean-value k-point, away from Γ, VASP relaxed 46 defect structures with PBEsol, and then, with r²SCAN+rVV10, the best at each charge that the defect held. A relaxation stops, often at its first step in the second functional, once it is predicted to gain under 4 meV more in the first or 8 meV in the second, and that gain is counted. One that runs out of steps may have up to 50 meV left. The size correction (after Kumagai and Oba) uses a static permittivity of 15.6 to 16.8 by axis, from our DFT code's perturbation theory with r²SCAN. That functional gives this crystal a direct gap of only 0.31 eV, so the permittivity is a rough one, from a coarse k-mesh that avoids the points of high symmetry.", "VASP then ran HSE06 on seven of the defect's structures and on the perfect cell, with the atoms held. Those are the states that were stable in r²SCAN or might become so, and the hybrid hasn't tested any other charge. The valence-band top is the perfect cell's highest level, moved by r²SCAN's step from its k-point to the true top, and the gap of 0.9 eV is HSE06's by our DFT code. These values leave out spin–orbit coupling, which narrows the ground state's gap by 0.04 eV.", "As the Fermi level rises through the gap, the defect's charge goes from +4 to +2, then 0, then −2. (+4/+2) lies 0.53 eV above the valence-band top and 0.36 eV below the conduction-band bottom. It takes more than one electron at once (negative U), and there the charge +3 lies 0.24 eV higher. (+2/0) lies 0.56 eV above the valence-band top and 0.33 eV below the conduction-band bottom. It takes more than one electron at once (negative U), and there the charge +1 lies 0.27 eV higher. (0/−2) lies 0.79 eV above the valence-band top and 0.10 eV below the conduction-band bottom. It takes more than one electron at once (negative U), and there the charge −1 lies 0.49 eV higher.", "Counting from the valence-band top, the study from r²SCAN+rVV10's energies, in the same gap, has (+4/+2) at 0.28 eV; (+2/0) at 0.52 eV; (0/−2) at 0.65 eV.", "At a charge of −2, its 4 nearest S (at first 2.53 Å away) move about 0.3 Å inwards. At a charge of 0, one S atom nearby moves 1.1 Å towards the site, and then has 1 S at 2.08 Å, while one other S atom moves 1.0 Å towards the site. At a charge of +2, one S atom nearby moves 2.2 Å, and then has 2 S at 2.03 to 2.09 Å. At a charge of +4, one S atom nearby moves 2.3 Å, into the empty site, and then has 2 S at 1.98 to 2.11 Å, while one other S atom moves 2.1 Å towards the site, and 4 atoms have between them formed 3 S–S bonds of 1.98 to 2.11 Å.", "At a charge of +3 at least one starting structure didn't settle, or rearranged the whole cell, and is left out. At a charge of 0 or above, the vacancy's holes can bond the anions around it in many ways. So further starting structures brought those anions together, or moved one towards the empty site. The most promising new structures, if any, were also relaxed in r²SCAN+rVV10, and count where it finds them clearly lower. A still lower one isn't ruled out. That near the conduction-band bottom, and at so high a charge, (0/−2) may not lie in the gap at all, given the error of the correction for the cell's size.", "Another form of this crystal is 1 meV per atom lower, so this one may be unstable to a distortion that this supercell can't hold.", "The remaining notes are on the crystal's structure and ground state.", "In r²SCAN+rVV10, a gap as narrow as this crystal's is often half the real one, or less."], "on_the_method": {"known_error": "This sort of defect wasn't checked systematically, but donors' levels deeper than 0.1 eV were 0.3 eV from measured ones on average, and anion vacancies' 0.5 eV."}}, "run_times": {"this_property": ["Our DFT code, r²SCAN single point, 2 runs (16 atoms): 17 s (24 k-points) and 50 s (96 k-points) on 4 vCPUs (AMD EPYC).", "Our DFT code, r²SCAN single point with band energies (16 atoms, 72 k-points, bands at 93 k-points): 28 s on 16 vCPUs (AMD EPYC).", "Our DFT code, r²SCAN single point with band energies (16 atoms, 72 k-points, bands at 4 k-points): 35 s on 4 vCPUs (AMD EPYC).", "Our DFT code, HSE06 single point (16 atoms, 54 k-points): 2.0 min on 32 vCPUs (AMD EPYC).", "Our DFT code, r²SCAN single point with band energies (16 atoms, 54 k-points, bands at 4 k-points): 30 s on 4 vCPUs (AMD EPYC).", "Our DFT code, r²SCAN DFPT permittivity and Born charges with their ground state (16 atoms, 24 k-points): 4.3 min on 16 vCPUs (AMD EPYC).", "Our DFT code, r²SCAN DFPT Γ-point phonons with their ground state (16 atoms, 24 k-points): 37 min on 16 vCPUs (AMD EPYC).", "pydefect, finite-size charge corrections, 51 runs: 2 to 3 s each on 4 vCPUs, summing to 1.8 min.", "Its runs, timed or not, include those on the perfect crystal, and the semilocal search for the defect's structures."]}}